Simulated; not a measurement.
{"formula": "FeOCl", "space_group": "Pmmn", "property": "electric field gradients and quadrupole couplings", "method": {"name": "r²SCAN+U+rVV10 (U = 2.5 eV on Fe)", "program": "dft", "known_error": "In our tests on 74 crystals, none a known magnet or with a U, 83 quadrupole couplings lay typically 10% from the measured ones, but small ones can be far off, and in four salts with nearly degenerate d orbitals Fe's Mössbauer splittings were mostly 1.6 to 3 times too large."}, "notes": ["The gradients are for atoms at rest. Vzz is the tensor's principal value of largest size. A coupling is the size of eQVzz/h, for the isotope's tabulated quadrupole moment Q (Stone, IAEA, INDC(NDS)-0833, 2021).", "The gradients are those of the magnetic state, whose order, uneven filling of the orbitals or slight distortion can give a site a gradient or an asymmetry that the structure's symmetry forbids. Where it makes a site's atoms differ, the largest is given. An NQR line leaves out the hyperfine field of that order, which would split it.", "The remaining notes are on the crystal's structure and ground state.", "In our tests on oxides, the gap in r²SCAN with a U missed measured ones by 0.5 eV on average, and was about as often too wide as too narrow.", "r²SCAN+U+rVV10 can choose the wrong magnetic order, or give one to a crystal that really has none."], "caution": "The crystal's structure or ground state is in some doubt; see the notes after the results.", "values": {"sites": {"Fe": {"Vzz_1e21_V_per_m2": -4.63, "asymmetry": 0.36}, "O": {"Vzz_1e21_V_per_m2": 2.27, "asymmetry": 0.31, "isotope": "17O", "quadrupole_coupling_size_MHz": 1.41, "highest_NQR_line_MHz": 0.414}, "Cl": {"Vzz_1e21_V_per_m2": -8.5, "asymmetry": 0.24, "Vzz_axis": "along b", "isotope": "35Cl", "quadrupole_coupling_size_MHz": 16.8, "highest_NQR_line_MHz": 8.48}}}, "structure": {"origin_choice": 2, "cell": {"a": 3.297, "b": 3.779, "c": 7.9}, "sites": [["Fe", "2a", 0.25, 0.25, 0.1155], ["O", "2b", 0.25, 0.75, 0.048], ["Cl", "2b", 0.25, 0.75, 0.668]], "relaxed_in": "r²SCAN+U+rVV10 (U = 2.5 eV on Fe)", "starting_structure": "a measured one from the Crystallography Open Database"}, "ground_state": {"method": "r²SCAN+U+rVV10", "program": "dft", "energy_above_hull_meV_per_atom": 1, "magnetic_order": "antiferromagnetic"}, "notes_on_the_results": {"notes": ["By Löwdin's projections, Cl's p orbital along the axis of Vzz holds 1.93 electrons, and the two across it 1.80 each on average. These counts move charge from anions to cations, so they compare only between sites with like neighbours, and to about 0.03 electron. In our tests an imbalance of under 0.2 electron followed the gradient poorly.", "The remaining notes are on the crystal's structure and ground state.", "In its magnetic order, a distortion strains the crystal by up to 0.3%, which is averaged out in the structure that is given."]}, "run_times": {"this_property": ["r²SCAN+U+rVV10 single point with electric field gradients (12 atoms, 192 k-points, spin-polarised): 19 s on 16 vCPUs (AMD EPYC).", "r²SCAN+U+rVV10 single point (12 atoms, 192 k-points, spin-polarised): 23 s on 16 vCPUs (AMD EPYC).", "Together these used 11 vCPU-minutes."]}}